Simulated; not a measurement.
{"molecule": "NiCl2(cod)", "what": "How dichloro(1,5-cyclooctadiene)nickel ionises, takes up an electron and breaks into ions, in the gas", "formula": "C8H12Cl2Ni", "ligands": {"cod": "1,5-cyclooctadiene"}, "about": "Each species is calculated as one molecule in vacuum, in its lowest form found. Molecules are chosen to fill series, and some have never been made.", "series": ["The ions of MCl2(cod), in the gas", "The ions of NiCl2L (L neutral), in the gas", "Ions by the loss of Cl from MCl2(cod), in the gas", "Ions by the loss of Cl from NiCl2L (L neutral), in the gas", "Ions by the loss of cod from MCl2(cod), in the gas", "Ions by the loss of L from NiCl2L (L neutral), in the gas"], "method": {"program": "PySCF 2.15.1, with density fitting. Our own code converges most of its orbitals, by direct minimisation, moves the atoms, and does some of its sums in a faster order.", "structures": "Relaxed in ωB97X-D3(BJ) and def2-TZVP (def2-SVP on C and H past 12 atoms), with core potentials beyond Kr, and with diffuse s and p functions for an anion. Differences of its forces gave the harmonic vibrations. Hirshfeld's charges and spins rest on spherical, spin-restricted Hartree–Fock atoms in their ground configurations, with fractional fillings.", "search": "A neutral's shapes, conformers and spins were searched with the learned potential OrbMol-v2, and then with DFT. Each ion was relaxed in its likely spins, first in def2-SVP, from the neutral's structure, from forms that the potential proposed and, with up to 8 atoms, from stretched and bent ones. It's the lowest form that any start reached, even if its bonds changed. Other isomers weren't searched for, and may lie lower. For NiCl(cod)⁻, a low form with other bonds that the search had passed over was then tried in ωB97M-V. Whatever its spin, such a further form is given only if, with the shared terms, it's over 0.05 eV below the first in ωB97M-V, and below it in another functional too.", "energies": "Differences of single points on those structures, with all electrons and scalar relativity (X2C), in x2c-TZVPPall with diffuse s, p and d functions (on H, x2c-TZVPall with a diffuse s). Each electronic state is the lowest found in ωB97X-D3(BJ), and the other methods start from it. Open shells are unrestricted, and so is a singlet where that was found to lower it. The main method is ωB97M-V, whose VV10 term is added after convergence, and B2GP-PLYP is a double hybrid. Each species has the spin that is lowest in ωB97M-V, unless all three other functionals put another lower. PBE0, and r²SCAN more so, tend to spread a hole or an extra electron too widely, which makes such ions too stable. An anion counts only if it holds its electron, in ωB97M-V and at its own structure, since the energy of one that doesn't depends on the basis.", "shared_terms": "Every method's value includes the same spin–orbit shift, from two-component X2C with Boettger's screening, in a split-valence basis, with 30% exact and 70% non-collinear Slater exchange, whose spin part is scaled where a transition metal's spin would otherwise change. In tests that scaling itself lowered a state by up to 0.14 eV (2% of an ionisation energy), and which states had it isn't recorded. The shift can also miss much of a degenerate level's lowering, which matters most in small radicals of heavy metals. Adiabatic values and thresholds are for 0 K, with the same unscaled zero-point energies. Vertical ones have none. An affinity is positive where the anion lies below the neutral.", "neutrals_whose_search_was_refined_in_PBE0-D3(BJ)_in_dft": ["NiCl2(cod)", "NiCl(cod)", "NiCl2", "cod"]}, "checks_against_measurements": ["On 24 measured vertical ionisation energies of transition metals' compounds (d⁰ and d¹⁰ halides and oxides, metallocenes and two carbonyls), ωB97M-V is off by a mean of 0.22 eV (2.3%), which passes the limit of 5% that was set beforehand, as do its trends. It had no case like this one, so this counts as unchecked.", "On 23 measured adiabatic ionisation energies of transition metals' compounds (small oxides, carbonyls, Cp compounds and three monofluorides), ωB97M-V is off by a mean of 0.22 eV (2.9%), which passes the limit of 5% that was set beforehand, as do its trends. It had no case like this one, so this counts as unchecked.", "On 36 measured adiabatic electron affinities of transition metals' compounds (mostly oxides and carbonyls, with only two halides), ωB97M-V is off by a mean of 0.20 eV (9.8%), which passes the limit of 12% that was set beforehand, as do its trends. It had no case like this one, so this counts as unchecked.", "On 14 measured vertical detachment energies (two thirds of them of metal halides' closed-shell anions), ωB97M-V is off by a mean of 0.13 eV (2.7%), but that is too few to judge. It gave no value for 1 more. Its mean signed error is -2.0%, and its largest is 0.22 eV. Its differences between related molecules are 17% off, and 5 of the 5 that are clearly not zero have the right sign. The other methods' mean errors are PBE0-D3(BJ) 11.1% on 14, r²SCAN-D4 15.0% on 14, B2GP-PLYP-D3(BJ) 5.4% on 14, CCSD(T) 1.2% on 14.", "On 16 measured thresholds of dissociative ionisation (of halomethanes, three hydrides and three carbonyls), ωB97M-V is off by a mean of 0.25 eV (2.1%), which passes the limit of 3% that was set beforehand, as do its trends. It had no case like this one, so this counts as unchecked.", "Vertical affinities and the other thresholds have no check of their own."], "check_of_the_search": "120 of these molecules, of up to 25 atoms, were drawn at random and calculated again from other starts, with twice the search. Of 63 main-group ones, 59 kept their ionisation energies and adiabatic affinity within 0.05 eV (about 0.5% of an ionisation energy), and in 1 a value changed by over 0.2 eV or only one search found the ion. Of 57 with a transition metal, 54 kept their ionisation energies and adiabatic affinity within 0.05 eV (about 0.5% of an ionisation energy), and in none a value changed by over 0.2 eV or only one search found the ion.", "check_in_a_second_code": "Psi4 1.11 repeated ωB97M-V's single points for 56 small molecules drawn at random, from its own first guess and with no search for the electronic state. Of 99 adiabatic ionisation energies and affinities, 88 agree within 0.02 eV (about 0.2% of an ionisation energy, or 1% of an affinity), and 9 differ by over 0.1 eV. In 8 of those Psi4's total energies are the higher, as they would be if it stopped in a higher state. The median difference is 0.3 meV. ", "doubts": ["Some of these results are doubtful; see the notes after them."], "ionisation": {"vertical_ionisation_energy": {"eV": {"ωB97M-V": 9.32, "PBE0-D3(BJ)": 8.9, "r²SCAN-D4": 8.42, "B2GP-PLYP-D3(BJ)": 9.07}, "agreement": "They agree on its sign, and span 0.90 eV (10% of ωB97M-V's).", "of_which_eV": {"spin–orbit": -0.01}}, "adiabatic_ionisation_energy": {"the_ion_is": "rearranged", "eV": {"ωB97M-V": 8.47, "PBE0-D3(BJ)": 8.25, "r²SCAN-D4": 8.01, "B2GP-PLYP-D3(BJ)": 8.71}, "agreement": "They agree on its sign, and span 0.70 eV (8% of ωB97M-V's).", "of_which_eV": {"zero-point": 0.0, "spin–orbit": 0.0}}, "the_ion's_relaxation_from_the_neutral's_structure_in_ωB97M-V_eV": -0.86, "the_orbital_that_is_emptied_in_ωB97M-V": {"percent_on": {"Ni 3d": 50, "Cl 3p": 46}, "rms_radius_Å": 1.8, "without_that_electron_it_is_a": "quartet"}, "notes": ["NiCl2(cod)⁺ has 1 new Cl–C contact at a bonding distance (1.84 Å).", "A spectrum is unlikely to show the adiabatic value, since that form is so unlike the neutral, and a barrier may lie between them.", "In the search's def2-SVP, the lowest form with the neutral's bonds is a doublet 0.5 eV higher, which may not be a minimum."]}, "attachment": {"vertical_electron_affinity": {"eV": {"ωB97M-V": 1.85, "PBE0-D3(BJ)": 1.78, "r²SCAN-D4": 1.78, "B2GP-PLYP-D3(BJ)": 2.37}, "agreement": "They agree on its sign, and span 0.59 eV (32% of ωB97M-V's).", "of_which_eV": {"spin–orbit": 0.01}}, "adiabatic_electron_affinity": {"eV": {"ωB97M-V": 2.23, "PBE0-D3(BJ)": 2.19, "r²SCAN-D4": 2.4, "B2GP-PLYP-D3(BJ)": 2.85}, "agreement": "They agree on its sign, and span 0.66 eV (30% of ωB97M-V's).", "of_which_eV": {"zero-point": 0.06, "spin–orbit": 0.0}}, "anion's_vertical_detachment_energy": {"eV": {"ωB97M-V": 2.64, "PBE0-D3(BJ)": 2.55, "r²SCAN-D4": 2.51, "B2GP-PLYP-D3(BJ)": 3.31}, "agreement": "They agree on its sign, and span 0.80 eV (30% of ωB97M-V's).", "of_which_eV": {"spin–orbit": 0.0}}, "the_ion's_relaxation_from_the_neutral's_structure_in_ωB97M-V_eV": -0.33, "the_extra_electron's_orbital_in_the_relaxed_anion_in_ωB97M-V": {"percent_on": {"Ni 3d": 81, "Cl 3p": 13}, "rms_radius_Å": 1.3, "without_that_electron_it_is_a": "triplet"}}, "breaking": {"a_threshold_is": "The least energy that an electron has to bring, for two parts at rest in their lowest forms. An ion can appear later than that, since no barrier or rate of breaking is calculated, and attachment happens only at the molecule's resonances, which aren't calculated either. A negative threshold means that the step gives out energy. To break a bond into neutrals or an ion pair, an electron usually has to excite the molecule first, which can take several eV more than the energy given. Only the breaks that are listed were calculated, and another, such as one within a ligand or the loss of H2 or HX, may need less.", "breaks": [{"parts": [{"species": "NiCl(cod)", "name": "chloro(1,5-cyclooctadiene)nickel", "spins": {"NiCl(cod)": "doublet", "NiCl(cod)⁺": "triplet", "NiCl(cod)⁻": "singlet"}, "in_ωB97M-V_eV": {"adiabatic ionisation energy": 7.36, "adiabatic electron affinity, to NiCl(cod)⁻ (rearranged)": 0.6}, "notes": ["NiCl(cod)⁻ has 2 stretched or broken Ni–C bonds (2.83, 3.08 Å).", "In ωB97M-V a singlet form of NiCl(cod)⁻ with the neutral's bonds lies 0.05 eV higher at 0 K, and gives an affinity of 0.55 eV."]}, {"species": "Cl", "name": "chlorine atom", "spins": {"Cl": "doublet", "Cl⁺": "triplet", "Cl⁻": "singlet"}, "in_ωB97M-V_eV": {"adiabatic ionisation energy": 12.99, "adiabatic electron affinity": 3.59}}], "thresholds": [{"bond dissociation energy at 0 K": "NiCl2(cod) → NiCl(cod) + Cl", "eV": {"ωB97M-V": 2.75, "PBE0-D3(BJ)": 2.69, "r²SCAN-D4": 2.66, "B2GP-PLYP-D3(BJ)": 2.05}, "agreement": "They agree on its sign, and span 0.70 eV (25% of ωB97M-V's).", "of_which_eV": {"zero-point": -0.05, "spin–orbit": -0.04}}, {"dissociative ionisation": "e⁻ + NiCl2(cod) → NiCl(cod)⁺ + Cl + 2 e⁻", "eV": {"ωB97M-V": 10.11, "PBE0-D3(BJ)": 9.99, "r²SCAN-D4": 10.12, "B2GP-PLYP-D3(BJ)": 10.03}, "agreement": "They agree on its sign, and span 0.13 eV (1% of ωB97M-V's).", "of_which_eV": {"zero-point": -0.07, "spin–orbit": -0.05}, "dissociation_energy_of_NiCl2(cod)⁺_into_these_in_ωB97M-V_eV": 1.64}, {"dissociative ionisation": "e⁻ + NiCl2(cod) → NiCl(cod) + Cl⁺ + 2 e⁻", "eV": {"ωB97M-V": 15.74, "PBE0-D3(BJ)": 15.66, "r²SCAN-D4": 15.69, "B2GP-PLYP-D3(BJ)": 14.93}, "agreement": "They agree on its sign, and span 0.81 eV (5% of ωB97M-V's).", "of_which_eV": {"zero-point": -0.05, "spin–orbit": -0.01}, "dissociation_energy_of_NiCl2(cod)⁺_into_these_in_ωB97M-V_eV": 7.27}, {"dissociative attachment": "e⁻ + NiCl2(cod) → NiCl(cod)⁻ (rearranged) + Cl", "eV": {"ωB97M-V": 2.16, "PBE0-D3(BJ)": 2.11, "r²SCAN-D4": 1.78, "B2GP-PLYP-D3(BJ)": 0.76}, "agreement": "They agree on its sign, and span 1.40 eV (65% of ωB97M-V's).", "of_which_eV": {"zero-point": -0.14, "spin–orbit": -0.03}, "dissociation_energy_of_NiCl2(cod)⁻_into_these_in_ωB97M-V_eV": 4.39}, {"dissociative attachment": "e⁻ + NiCl2(cod) → NiCl(cod) + Cl⁻", "eV": {"ωB97M-V": -0.83, "PBE0-D3(BJ)": -0.83, "r²SCAN-D4": -0.91, "B2GP-PLYP-D3(BJ)": -1.46}, "agreement": "They agree on its sign, and span 0.63 eV (76% of ωB97M-V's).", "of_which_eV": {"zero-point": -0.05, "spin–orbit": 0.0}, "dissociation_energy_of_NiCl2(cod)⁻_into_these_in_ωB97M-V_eV": 1.4}, {"ion pair": "e⁻ + NiCl2(cod) → NiCl(cod)⁺ + Cl⁻ + e⁻", "eV": {"ωB97M-V": 6.53, "PBE0-D3(BJ)": 6.47, "r²SCAN-D4": 6.55, "B2GP-PLYP-D3(BJ)": 6.52}, "agreement": "They agree on its sign, and span 0.08 eV (1% of ωB97M-V's).", "of_which_eV": {"zero-point": -0.07, "spin–orbit": -0.01}}]}, {"parts": [{"species": "NiCl2", "name": "nickel dichloride", "spins": {"NiCl2": "triplet", "NiCl2⁺": "doublet", "NiCl2⁻": "doublet"}, "in_ωB97M-V_eV": {"adiabatic ionisation energy": 11.39, "adiabatic electron affinity": 2.96}}, {"species": "cod", "name": "1,5-cyclooctadiene", "spins": {"cod": "singlet", "cod⁺": "doublet"}, "in_ωB97M-V_eV": {"adiabatic ionisation energy": 8.54}, "notes": ["No form of cod⁻ was found that holds its electron and lies less than 1 eV above cod, in ωB97X-D3(BJ) and without zero-point energy."]}], "thresholds": [{"bond dissociation energy at 0 K": "NiCl2(cod) → NiCl2 + cod", "eV": {"ωB97M-V": 1.26, "PBE0-D3(BJ)": 1.26, "r²SCAN-D4": 1.34, "B2GP-PLYP-D3(BJ)": 1.3}, "agreement": "They agree on its sign, and span 0.08 eV (6% of ωB97M-V's).", "of_which_eV": {"zero-point": -0.08, "spin–orbit": -0.01}}, {"dissociative ionisation": "e⁻ + NiCl2(cod) → NiCl2⁺ + cod + 2 e⁻", "eV": {"ωB97M-V": 12.65, "PBE0-D3(BJ)": 12.52, "r²SCAN-D4": 12.68, "B2GP-PLYP-D3(BJ)": 12.73}, "agreement": "They agree on its sign, and span 0.21 eV (2% of ωB97M-V's).", "of_which_eV": {"zero-point": -0.08, "spin–orbit": -0.01}, "dissociation_energy_of_NiCl2(cod)⁺_into_these_in_ωB97M-V_eV": 4.18}, {"dissociative ionisation": "e⁻ + NiCl2(cod) → NiCl2 + cod⁺ + 2 e⁻", "eV": {"ωB97M-V": 9.8, "PBE0-D3(BJ)": 9.6, "r²SCAN-D4": 9.58, "B2GP-PLYP-D3(BJ)": 9.82}, "agreement": "They agree on its sign, and span 0.24 eV (2% of ωB97M-V's).", "of_which_eV": {"zero-point": -0.14, "spin–orbit": -0.01}, "dissociation_energy_of_NiCl2(cod)⁺_into_these_in_ωB97M-V_eV": 1.33}, {"dissociative attachment": "e⁻ + NiCl2(cod) → NiCl2⁻ + cod", "eV": {"ωB97M-V": -1.69, "PBE0-D3(BJ)": -1.57, "r²SCAN-D4": -1.3, "B2GP-PLYP-D3(BJ)": -2.13}, "agreement": "They agree on its sign, and span 0.83 eV (49% of ωB97M-V's).", "of_which_eV": {"zero-point": -0.09, "spin–orbit": -0.04}, "dissociation_energy_of_NiCl2(cod)⁻_into_these_in_ωB97M-V_eV": 0.54}, {"ion pair": "e⁻ + NiCl2(cod) → NiCl2⁻ + cod⁺ + e⁻", "eV": {"ωB97M-V": 6.84, "PBE0-D3(BJ)": 6.77, "r²SCAN-D4": 6.95, "B2GP-PLYP-D3(BJ)": 6.39}, "agreement": "They agree on its sign, and span 0.56 eV (8% of ωB97M-V's).", "of_which_eV": {"zero-point": -0.15, "spin–orbit": -0.04}}]}], "notes": ["In ωB97M-V the lowest dissociative ionisation here is e⁻ + NiCl2(cod) → NiCl2 + cod⁺ + 2 e⁻, at 9.80 eV. It's the lowest in the other methods too.", "In ωB97M-V the lowest dissociative attachment here is e⁻ + NiCl2(cod) → NiCl2⁻ + cod, at -1.69 eV. It's the lowest in the other methods too."]}, "structures": [{"species": "NiCl2(cod)", "spin": "triplet", "⟨S²⟩_in_ωB97M-V": 2.01, "spins_relaxed": ["singlet", "triplet"], "in_ωB97X-D3(BJ)": {"parts": [{"part": "Ni", "count": 1, "Hirshfeld_charge_e": 0.3, "Hirshfeld_spin": 1.68}, {"part": "Cl", "count": 2, "distances_Å": {"Ni–Cl": 2.186}, "Hirshfeld_charge_e": -0.34, "Hirshfeld_spin": 0.09}, {"part": "cod", "count": 1, "distances_Å": {"Ni–C": [2.36, 2.361, 2.419, 2.42]}, "Hirshfeld_charge_e": 0.37, "Hirshfeld_spin": 0.13}], "angles_degrees": {"Cl–Ni–Cl": [135], "Cl–Ni–cod": [112]}, "zero_point_energy_eV": 5.106, "atoms_Å": "Ni 0.000 0.000 0.000; Cl 1.360 0.189 1.702; Cl -1.797 1.044 -0.681; C -0.192 -0.877 -2.951; C -0.679 -2.182 -2.285; C -0.914 -2.095 -0.791; C 0.007 -2.354 0.173; C 1.461 -2.719 -0.019; C 2.175 -2.058 -1.219; C 1.863 -0.591 -1.427; C 0.859 -0.095 -2.196; H 0.197 -1.111 -3.959; H -1.051 -0.208 -3.093; H -1.630 -2.465 -2.761; H 0.019 -3.006 -2.490; H -1.939 -1.890 -0.468; H -0.345 -2.374 1.211; H 1.987 -2.441 0.904; H 1.542 -3.816 -0.113; H 1.959 -2.605 -2.147; H 3.259 -2.153 -1.056; H 2.562 0.126 -0.987; H 0.835 0.990 -2.354"}}, {"species": "NiCl2(cod)⁺", "spin": "doublet", "⟨S²⟩_in_ωB97M-V": 1.0, "spins_relaxed": ["doublet", "quartet"], "starts_relaxed": {"by the learned potential": 44, "by DFT": 6}, "in_ωB97X-D3(BJ)": {"parts": [{"part": "Ni", "count": 1, "Hirshfeld_charge_e": 0.29, "Hirshfeld_spin": 1.2}, {"part": "Cl", "count": 1, "distances_Å": {"Ni–Cl": 2.082}, "Hirshfeld_charge_e": -0.18, "Hirshfeld_spin": 0.12}, {"part": "Cl", "count": 1, "distances_Å": {"Ni–Cl": 2.353}, "Hirshfeld_charge_e": 0.13, "Hirshfeld_spin": 0.01}, {"part": "cod", "count": 1, "distances_Å": {"Ni–C": [1.99, 2.269, 2.277, 2.578]}, "Hirshfeld_charge_e": 0.76, "Hirshfeld_spin": -0.32}], "angles_degrees": {"Cl–Ni–Cl": [136], "Cl–Ni–cod": [78, 130]}, "zero_point_energy_eV": 5.107, "atoms_Å": "Ni 0.000 0.000 0.000; Cl 1.085 0.275 1.756; Cl -2.264 -0.315 -0.561; C -0.500 -0.881 -2.983; C -1.148 -2.106 -2.316; C -1.465 -1.950 -0.837; C -0.327 -1.956 0.165; C 0.979 -2.668 -0.078; C 1.787 -2.146 -1.284; C 1.586 -0.661 -1.495; C 0.549 -0.119 -2.198; H -0.041 -1.196 -3.936; H -1.292 -0.172 -3.261; H -2.087 -2.326 -2.845; H -0.533 -3.014 -2.416; H -2.220 -2.685 -0.517; H -0.689 -2.025 1.199; H 1.572 -2.567 0.841; H 0.759 -3.747 -0.189; H 1.522 -2.680 -2.208; H 2.852 -2.345 -1.106; H 2.363 0.015 -1.120; H 0.577 0.965 -2.375"}}, {"species": "NiCl2(cod)⁻", "spin": "doublet", "⟨S²⟩_in_ωB97M-V": 0.77, "spins_relaxed": ["doublet", "quartet"], "starts_relaxed": {"by the learned potential": 26, "by DFT": 4}, "in_ωB97X-D3(BJ)": {"parts": [{"part": "Ni", "count": 1, "Hirshfeld_charge_e": 0.1, "Hirshfeld_spin": 0.98}, {"part": "Cl", "count": 2, "distances_Å": {"Ni–Cl": 2.321}, "Hirshfeld_charge_e": -0.48, "Hirshfeld_spin": 0.01}, {"part": "cod", "count": 1, "distances_Å": {"Ni–C": [2.118, 2.136, 2.155, 2.176]}, "Hirshfeld_charge_e": -0.14, "Hirshfeld_spin": -0.01}], "angles_degrees": {"Cl–Ni–Cl": [113], "Cl–Ni–cod": [124]}, "zero_point_energy_eV": 5.042, "atoms_Å": "Ni 0.000 0.000 0.000; Cl -1.958 -1.234 0.176; Cl 0.737 0.809 2.046; C 2.563 0.635 -1.476; C 1.812 1.951 -1.190; C 0.309 1.793 -1.083; C -0.498 0.986 -1.850; C -0.032 0.128 -3.012; C 0.327 -1.311 -2.589; C 1.019 -1.405 -1.245; C 1.970 -0.553 -0.741; H 2.591 0.427 -2.557; H 3.614 0.756 -1.165; H 2.152 2.338 -0.217; H 2.073 2.710 -1.953; H -0.183 2.503 -0.408; H -1.581 1.082 -1.722; H 0.819 0.612 -3.514; H -0.837 0.081 -3.764; H -0.606 -1.887 -2.496; H 0.935 -1.798 -3.377; H 0.811 -2.320 -0.679; H 2.443 -0.822 0.207"}}], "notes_on_the_results": {"doubts": ["The double hybrid lies 1.02 eV outside the other functionals' range for e⁻ + NiCl2(cod) → NiCl(cod)⁻ (rearranged) + Cl (and over 0.6 eV for the anion's vertical detachment energy and 2 more thresholds). Either side may be wrong, as where one determinant describes a species badly.", "In ωB97M-V, NiCl2(cod)⁺ is a mixture of spins (⟨S²⟩ is 1.00, against 0.75 for a pure doublet), and no energy is corrected for that.", "The methods disagree on the spin of NiCl(cod)⁺: the singlet is lower in r²SCAN-D4, by up to 0.02 eV. The relaxed NiCl(cod)⁺ is taken as the triplet in every method.", "The methods disagree on the form of NiCl(cod)⁻: another is lower in r²SCAN-D4 and B2GP-PLYP-D3(BJ), by up to 0.57 eV.", "The methods disagree on the spin of NiCl2⁺: the quartet is lower in PBE0-D3(BJ) and r²SCAN-D4, by up to 0.57 eV. The relaxed NiCl2⁺ is taken as the doublet in every method.", "The methods disagree on the spin of NiCl2⁺: in CCSD(T) the quartet, at the neutral's structure, is 0.12 eV below the relaxed doublet that is given, in electronic energy.", "In ωB97M-V, NiCl2⁺ is a mixture of spins (⟨S²⟩ is 1.50, against 0.75 for a pure doublet), and no energy is corrected for that."]}, "run_times": ["ωB97X-D3(BJ) relaxations of a neutral species, with its vibrations, and its single points in four functionals and with spin–orbit coupling, and its ions at that structure, its Hartree–Fock orbitals and its dipole in small fields, in PySCF, 2 runs (22 to 23 atoms): 1,871 to 2,152 s each on 16 vCPUs (AMD EPYC).", "search over the ions' shapes, conformers and spins, with the learned potential OrbMol-v2, 4 runs (3 to 23 atoms): 20 to 212 s each on 4 vCPUs (AMD EPYC).", "ωB97X-D3(BJ) relaxations of a cation, with its vibrations, and its single points in four functionals and with spin–orbit coupling, in PySCF, 2 runs (22 to 23 atoms): 2,264 to 2,591 s each on 16 vCPUs (AMD EPYC, Intel Xeon).", "ωB97X-D3(BJ) relaxations of an anion, with its vibrations, and its single points in four functionals and with spin–orbit coupling, in PySCF, 2 runs (22 to 23 atoms): 1,884 to 2,999 s each on 16 vCPUs (AMD EPYC, Intel Xeon).", "ωB97X-D3(BJ) relaxations of an anion, with its vibrations, and its single points in four functionals and with spin–orbit coupling, in PySCF (22 atoms): 1,022 s on 8 vCPUs (AMD EPYC).", "ωB97X-D3(BJ) relaxations of a neutral species, with its vibrations, and its single points in four functionals and with spin–orbit coupling, and its ions at that structure, its Hartree–Fock orbitals and its dipole in small fields, in PySCF, 2 runs (1 to 3 atoms): 20 to 566 s each on 4 vCPUs (AMD EPYC).", "ωB97X-D3(BJ) relaxations of a cation, with its vibrations, and its single points in four functionals and with spin–orbit coupling, in PySCF, 2 runs (1 to 3 atoms): 14 to 537 s each on 4 vCPUs (AMD EPYC).", "ωB97X-D3(BJ) relaxations of an anion, with its vibrations, and its single points in four functionals and with spin–orbit coupling, in PySCF, 2 runs (1 to 3 atoms): 13 to 558 s each on 4 vCPUs (AMD EPYC).", "ωB97X-D3(BJ) relaxations of a neutral species, with its vibrations, and its single points in four functionals and with spin–orbit coupling, and its ions at that structure, its Hartree–Fock orbitals and its dipole in small fields, in PySCF (20 atoms): 596 s on 8 vCPUs (AMD EPYC).", "ωB97X-D3(BJ) relaxations of a cation, with its vibrations, and its single points in four functionals and with spin–orbit coupling, in PySCF (20 atoms): 1,053 s on 8 vCPUs (AMD EPYC).", "ωB97X-D3(BJ) relaxations of an anion, in PySCF (20 atoms): 167 s on 8 vCPUs (AMD EPYC)."]}